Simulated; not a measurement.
{"material": "Ti(0001) on Bi₂O₃(−101) (bismite structure)", "family": "metal films on ceramics with which they would react", "design": {"metal": "Ti(0001)", "substrate": "Bi2O3(-101)"}, "interface": "Ti(0001) on Bi₂O₃(−101) (bismite structure)", "metal_structure": "hcp", "model": "A clean film on a clean face, at 0 K. It is strained to a common cell with at least six of its atoms to a layer, and never to a smaller one or a multiple of that, even where the two lattices match, so it usually meets the face at many different sites. The work of adhesion is the work to part them, or twice the metal's surface energy if that is less. The contact angle follows from it by the Young–Dupré equation.", "method": "r²SCAN+rVV10 with PAW at 450 eV, in the DFT code. The learned potential PET-MAD searched for the face's reconstruction and the film's placing, and DFT relaxed the lowest that it found, with the ceramic's lower half held and the film's outer layers rigid. There is no dipole correction. Each material's crystal and surface energy, and an insulator's band edges, were calculated once beforehand, and aren't among this design's timed runs.", "check_against_measurements": {"summary": "This method failed its check. On 45 pairs that would react, changes in the work of adhesion were 1.3 J/m² from those of liquid drops, mostly read at second hand, where 0.45 was allowed and predicting none gives 0.94. Under half of the large changes had the right sign. The drops' works were divided by 0.78, for temperature. A real drop lies on the products of its reaction, while this film lies on the unreacted crystal. The angle was not scored, and the height and any barrier are unchecked.", "properties": {}}, "known_limit": "The work to part is the strained film's, while the metal's surface energy is the unstrained one. The contact angle, the cap on the work of adhesion and any interface energy therefore mix the two, and may be biased where the strain changes the film's area by over 5%, as it does in this cell. The size of that bias wasn't calculated.", "warnings": ["There is no spin–orbit coupling, which weakens the bonds of metallic bismuth, and lowers the conduction edge of a compound of lead or bismuth."], "caution": "Some of these results are doubtful; see the notes after them.", "work_of_adhesion_J_per_m2": 4.81, "work_to_part_J_per_m2": 4.82, "work_to_part_before_sides_relax_J_per_m2": 12.02, "work_to_part_by_PET_MAD_J_per_m2": 4.62, "contact_angle_degrees": 0, "metal_surface_energy_J_per_m2": 2.4, "ceramic_surface_energy_mean_of_both_faces_J_per_m2": 0.58, "first_layer_above_highest_ceramic_atom_angstrom": -0.28, "first_layer_to_nearest_ceramic_atom": {"Ti–O": {"least_angstrom": 1.88, "mean_angstrom": 2.11}, "Ti–Bi": {"least_angstrom": 2.69, "mean_angstrom": 3.3}}, "in_the_top_angstrom_of_a_cell_of_the_bare_face": "4 Bi and 5 O", "area_angstrom2": 121.0, "film_principal_strains": [0.0619, 0.0234], "angle_as_laid_between_film_shortest_in_plane_bond_and_face_shortest_repeat_degrees": 0.0, "k_mesh": [3, 3, 1], "electron_barrier_with_HSE06_edges_eV": 1.06, "ceramic_HSE06_gap_on_its_mesh_eV": 3.32, "barrier_range_over_the_middle_atoms_eV": 1.12, "barrier_definition": "The bulk's HSE06 conduction edge, lined up on the electrostatic potential at the slab's middle atoms, less the slab's r²SCAN+rVV10 Fermi level. The range is the span of those atoms' line-ups. That span is between single sites of a thin, relaxed slab, and isn't the mean's error. In 173 test designs the innermost atoms alone moved the mean by at most about 0.25 eV.", "bulk_HSE06_and_r2SCAN_edges_seconds_on_16_CPUs": 382, "crystals": ["Bi₂O₃ is indexed in P21/c, with a = 5.855 Å, b = 8.078 Å, c = 7.450 Å, β = 112.7°, as DFT relaxed it. It started from the Crystallography Open Database's entry 1526458, which PET-MAD relaxed first."], "structure_relaxed_by_PET_MAD": {"cell_angstrom": [[7.492, 8.078, 0.0], [-7.492, 8.078, 0.0], [0.0, 0.0, 29.844]], "elements": ["O", "O", "O", "O", "Bi", "Bi", "Bi", "Bi", "O", "O", "O", "O", "Bi", "Bi", "Bi", "Bi", "O", "O", "O", "O", "O", "O", "O", "O", "Bi", "Bi", "Bi", "Bi", "O", "O", "O", "O", "Bi", "Bi", "Bi", "Bi", "O", "O", "O", "O", "O", "O", "O", "O", "Bi", "Bi", "Bi", "Bi", "O", "O", "O", "O", "Bi", "Bi", "Bi", "Bi", "O", "O", "O", "O", "O", "O", "O", "O", "Bi", "Bi", "Bi", "Bi", "O", "O", "O", "O", "Bi", "Bi", "Bi", "Bi", "O", "O", "O", "O", "Ti", "Ti", "Ti", "Ti", "Ti", "Ti", "Ti", "Ti", "Ti", "Ti", "Ti", "Ti", "Ti", "Ti", "Ti", "Ti", "Ti", "Ti", "Ti", "Ti", "Ti", "Ti", "Ti", "Ti", "Ti", "Ti", "Ti", "Ti", "Ti", "Ti", "Ti", "Ti", "Ti", "Ti", "Ti", "Ti", "Ti", "Ti", "Ti", "Ti", "Ti", "Ti", "Ti", "Ti", "Ti", "Ti", "Ti", "Ti", "Ti", "Ti", "Ti", "Ti", "Ti", "Ti", "Ti", "Ti", "Ti", "Ti", "Ti", "Ti"], "positions_angstrom": [[-3.788, 10.399, 5.659], [3.703, 10.399, 5.659], [-0.825, 11.739, 6.012], [-0.825, 3.661, 6.012], [1.277, 2.805, 5.5], [1.277, 10.883, 5.5], [4.377, 8.348, 5.749], [-3.114, 8.348, 5.749], [2.112, 4.674, 5.866], [2.112, 12.753, 5.866], [-0.854, 8.84, 6.08], [6.638, 8.84, 6.08], [-2.949, 12.412, 5.652], [-2.949, 4.333, 5.652], [0.209, 6.964, 5.895], [0.209, 15.043, 5.895], [2.162, 7.916, 6.366], [-5.329, 7.916, 6.366], [5.519, 6.319, 6.51], [-1.972, 6.319, 6.51], [1.11, 2.402, 7.571], [1.11, 10.48, 7.571], [-3.147, 8.539, 7.842], [4.345, 8.539, 7.842], [-1.123, 10.406, 7.797], [-1.123, 2.328, 7.797], [1.833, 4.733, 8.411], [1.833, 12.812, 8.411], [0.348, 6.73, 7.961], [0.348, 14.808, 7.961], [-2.994, 12.288, 7.813], [-2.994, 4.21, 7.813], [-5.216, 8.311, 8.463], [2.276, 8.311, 8.463], [-1.9, 14.018, 8.602], [-1.9, 5.94, 8.602], [-0.283, 12.511, 9.211], [-0.283, 4.432, 9.211], [2.94, 6.463, 9.43], [-4.551, 6.463, 9.43], [-1.298, 10.225, 10.54], [-1.28, 2.132, 10.564], [2.216, 4.052, 10.595], [2.16, 12.112, 10.678], [-3.539, 10.472, 10.779], [4.016, 10.593, 10.76], [7.156, 8.095, 10.991], [-0.48, 8.122, 10.906], [-2.599, 12.563, 11.02], [-2.598, 4.441, 11.151], [-5.882, 9.002, 11.555], [1.506, 9.053, 11.32], [-0.354, 12.123, 11.355], [-0.411, 4.045, 11.365], [3.25, 5.846, 11.492], [-4.682, 5.94, 11.507], [4.904, 7.463, 11.703], [-2.759, 7.872, 11.452], [0.145, 6.272, 11.966], [0.629, 14.23, 11.484], [-3.468, 10.309, 12.908], [3.902, 10.05, 12.856], [-0.64, 8.691, 13.056], [6.925, 8.625, 13.062], [-6.121, 9.727, 13.583], [1.627, 9.75, 13.304], [-1.778, 12.628, 15.089], [-1.149, 2.826, 15.367], [2.95, 8.301, 16.3], [-3.3, 8.536, 16.342], [1.445, 10.976, 16.384], [1.477, 5.635, 16.353], [-2.743, 8.38, 13.47], [4.899, 8.261, 13.678], [0.544, 6.944, 14.12], [1.3, 15.3, 15.466], [2.863, 3.008, 16.498], [4.415, 12.991, 17.613], [-2.689, 15.513, 17.612], [-1.601, 7.21, 17.643], [-1.566, 19.901, 17.828], [0.15, 22.679, 17.513], [1.537, 25.397, 17.245], [-0.092, 17.27, 17.584], [1.442, 20.1, 17.38], [2.942, 22.895, 17.1], [-3.062, 17.405, 17.319], [1.39, 14.53, 18.025], [2.814, 17.477, 17.357], [4.358, 19.974, 17.437], [-1.259, 14.301, 17.391], [-4.698, 19.966, 17.426], [4.01, 14.889, 17.325], [5.728, 17.25, 17.393], [7.381, 19.775, 17.344], [-1.614, 18.104, 19.818], [0.039, 20.976, 19.798], [1.546, 23.634, 19.621], [-0.09, 15.572, 19.882], [1.396, 18.363, 19.677], [2.917, 21.044, 19.592], [4.525, 23.568, 19.565], [1.369, 12.546, 19.776], [2.962, 15.715, 19.774], [4.41, 18.236, 19.656], [6.028, 20.878, 19.712], [-4.496, 18.217, 19.584], [-3.363, 21.119, 19.681], [-1.617, 23.535, 19.672], [7.38, 18.102, 19.632], [-1.56, 19.895, 22.03], [-0.061, 22.588, 22.03], [1.437, 25.28, 22.03], [-0.061, 17.202, 22.03], [1.437, 19.895, 22.03], [2.935, 22.588, 22.03], [-3.058, 17.202, 22.03], [1.437, 14.509, 22.03], [2.935, 17.202, 22.03], [4.434, 19.895, 22.03], [-1.56, 14.509, 22.03], [-4.556, 19.895, 22.03], [4.434, 14.509, 22.03], [5.932, 17.202, 22.03], [7.43, 19.895, 22.03], [-1.56, 18.1, 24.344], [-0.062, 20.792, 24.344], [1.437, 23.485, 24.344], [-0.062, 15.407, 24.344], [1.437, 18.1, 24.344], [2.935, 20.792, 24.344], [4.433, 23.485, 24.344], [1.437, 12.714, 24.344], [2.935, 15.407, 24.344], [4.433, 18.1, 24.344], [5.932, 20.792, 24.344], [-4.556, 18.1, 24.344], [-3.058, 20.792, 24.344], [-1.56, 23.485, 24.344], [7.43, 18.1, 24.344]]}, "structure_relaxed_by_DFT": {"cell_angstrom": [[7.492, 8.078, 0.0], [-7.492, 8.078, 0.0], [0.0, 0.0, 29.844]], "elements": ["O", "O", "O", "O", "Bi", "Bi", "Bi", "Bi", "O", "O", "O", "O", "Bi", "Bi", "Bi", "Bi", "O", "O", "O", "O", "O", "O", "O", "O", "Bi", "Bi", "Bi", "Bi", "O", "O", "O", "O", "Bi", "Bi", "Bi", "Bi", "O", "O", "O", "O", "O", "O", "O", "O", "Bi", "Bi", "Bi", "Bi", "O", "O", "O", "O", "Bi", "Bi", "Bi", "Bi", "O", "O", "O", "O", "O", "O", "O", "O", "Bi", "Bi", "Bi", "Bi", "O", "O", "O", "O", "Bi", "Bi", "Bi", "Bi", "O", "O", "O", "O", "Ti", "Ti", "Ti", "Ti", "Ti", "Ti", "Ti", "Ti", "Ti", "Ti", "Ti", "Ti", "Ti", "Ti", "Ti", "Ti", "Ti", "Ti", "Ti", "Ti", "Ti", "Ti", "Ti", "Ti", "Ti", "Ti", "Ti", "Ti", "Ti", "Ti", "Ti", "Ti", "Ti", "Ti", "Ti", "Ti", "Ti", "Ti", "Ti", "Ti", "Ti", "Ti", "Ti", "Ti", "Ti", "Ti", "Ti", "Ti", "Ti", "Ti", "Ti", "Ti", "Ti", "Ti", "Ti", "Ti", "Ti", "Ti", "Ti", "Ti"], "positions_angstrom": [[-3.788, 10.399, 5.659], [3.703, 10.399, 5.659], [-0.825, 11.739, 6.012], [-0.825, 3.661, 6.012], [1.277, 2.805, 5.5], [1.277, 10.883, 5.5], [4.377, 8.348, 5.749], [-3.114, 8.348, 5.749], [2.112, 4.674, 5.866], [2.112, 12.753, 5.866], [-0.854, 8.84, 6.08], [6.638, 8.84, 6.08], [-2.949, 12.412, 5.652], [-2.949, 4.333, 5.652], [0.209, 6.964, 5.895], [0.209, 15.043, 5.895], [2.162, 7.916, 6.366], [-5.329, 7.916, 6.366], [5.519, 6.319, 6.51], [-1.972, 6.319, 6.51], [1.11, 2.402, 7.571], [1.11, 10.48, 7.571], [-3.147, 8.539, 7.842], [4.345, 8.539, 7.842], [-1.123, 10.406, 7.797], [-1.123, 2.328, 7.797], [1.833, 4.733, 8.411], [1.833, 12.812, 8.411], [0.348, 6.73, 7.961], [0.348, 14.808, 7.961], [-2.994, 12.288, 7.813], [-2.994, 4.21, 7.813], [-5.216, 8.311, 8.463], [2.276, 8.311, 8.463], [-1.9, 14.018, 8.602], [-1.9, 5.94, 8.602], [-0.283, 12.511, 9.211], [-0.283, 4.432, 9.211], [2.94, 6.463, 9.43], [-4.551, 6.463, 9.43], [-1.305, 10.205, 10.416], [-1.266, 2.06, 10.42], [2.133, 4.024, 10.549], [2.146, 12.054, 10.572], [-3.501, 10.569, 10.623], [4.079, 10.542, 10.665], [7.216, 8.001, 10.898], [-0.476, 8.059, 10.841], [-2.643, 12.59, 10.924], [-2.635, 4.412, 11.068], [-5.8, 8.819, 11.365], [1.528, 8.889, 11.271], [-0.246, 12.104, 11.33], [-0.326, 4.041, 11.354], [3.25, 5.861, 11.5], [-4.548, 5.89, 11.498], [4.885, 7.398, 11.621], [-2.79, 7.67, 11.433], [0.051, 6.164, 11.845], [0.625, 14.138, 11.477], [-3.524, 10.296, 12.723], [3.853, 9.97, 12.747], [-0.643, 8.712, 12.915], [6.987, 8.592, 12.908], [-5.967, 9.705, 13.351], [1.6, 9.763, 13.194], [-1.598, 12.796, 14.787], [-1.028, 2.793, 15.092], [3.097, 8.602, 16.092], [-3.084, 8.658, 16.095], [1.631, 11.155, 16.115], [1.688, 5.835, 16.143], [-2.745, 8.428, 13.377], [4.997, 8.257, 13.59], [0.681, 6.982, 14.142], [1.437, 14.877, 15.059], [3.086, 3.178, 16.177], [4.615, 13.177, 17.369], [-2.565, 15.643, 17.365], [-1.466, 7.347, 17.465], [-1.398, 20.046, 17.524], [0.297, 22.838, 17.249], [1.705, 25.591, 17.086], [0.134, 17.348, 17.339], [1.672, 20.27, 17.036], [3.121, 22.956, 17.066], [-2.886, 17.547, 17.079], [1.53, 14.689, 17.744], [3.026, 17.651, 17.064], [4.574, 20.085, 17.227], [-1.13, 14.457, 17.115], [-4.508, 20.161, 17.114], [4.152, 15.032, 17.056], [5.968, 17.37, 17.11], [7.566, 19.944, 16.974], [-1.416, 18.292, 19.538], [0.241, 21.089, 19.484], [1.71, 23.818, 19.395], [0.034, 15.756, 19.601], [1.594, 18.558, 19.391], [3.069, 21.129, 19.382], [4.672, 23.814, 19.364], [1.528, 12.71, 19.488], [3.08, 15.896, 19.482], [4.6, 18.347, 19.403], [6.214, 21.091, 19.42], [-4.286, 18.446, 19.378], [-3.202, 21.257, 19.438], [-1.47, 23.779, 19.432], [7.499, 18.332, 19.343], [-1.4, 20.097, 21.728], [0.098, 22.79, 21.728], [1.597, 25.482, 21.728], [0.098, 17.404, 21.728], [1.597, 20.097, 21.728], [3.095, 22.79, 21.728], [-2.898, 17.404, 21.728], [1.597, 14.711, 21.728], [3.095, 17.404, 21.728], [4.593, 20.097, 21.728], [-1.4, 14.711, 21.728], [-4.397, 20.097, 21.728], [4.593, 14.711, 21.728], [6.092, 17.404, 21.728], [7.59, 20.097, 21.728], [-1.4, 18.302, 24.041], [0.098, 20.994, 24.041], [1.596, 23.687, 24.041], [0.098, 15.609, 24.041], [1.596, 18.302, 24.041], [3.095, 20.994, 24.041], [4.593, 23.687, 24.041], [1.596, 12.916, 24.041], [3.095, 15.609, 24.041], [4.593, 18.302, 24.041], [6.091, 20.994, 24.041], [-4.397, 18.302, 24.041], [-2.898, 20.994, 24.041], [-1.4, 23.687, 24.041], [7.59, 18.302, 24.041]]}, "work_of_adhesion_is_capped": "The calculated work to part is larger than the metal's own work of cohesion, so the work of adhesion is the latter. The work to part is the interface's, and a margin of under about 0.1 J/m² doesn't settle which would break first.", "notes_on_the_results": {"warnings": ["This interface has reacted: the film has pulled 3 Bi and 2 O out of place, breaking each one's shortest bond to the ceramic. So these works are not those of an intact interface.", "The ceramic's highest atom, from which the height is taken, is one O that stands 3.40 Å higher than the top of the bare face. It needn't have risen alone.", "Relaxed from where they part, the two sides would give 5.99 J/m². The work to part is less, since a side lies lower when it's relaxed as it was first made.", "The ceramic itself would cleave for less than the work of adhesion, at 1.16 J/m².", "In every placing that PET-MAD tried, some atom left its layer, so this interface is not abrupt.", "By PET-MAD's energies of known phases, these two would react, by 1.34 eV an atom. This is their contact before any new phase has grown."]}, "run_times": ["search of a film's placings with PET-MAD (140 atoms): 316 s on 16 vCPUs (AMD EPYC).", "r²SCAN+rVV10 relaxation of a slab, 8 runs (60 to 140 atoms): 65 to 1,876 s each on 16 vCPUs (AMD EPYC, Intel Xeon).", "r²SCAN+rVV10 levels of a slab (140 atoms): 138 s on 16 vCPUs (AMD EPYC)."]}